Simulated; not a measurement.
{"subject": "A step of wet etching: the Ga–O bond of Ga(OH)₂(H₂O)–OIn(OH)₂(H₂O), attacked in water by HCl, with 3 further water molecules", "context": "The cluster is a free molecule that stands for one site of an oxide of In, Ga, Zn or Sn, such as IGZO or ITO, with no lattice to hold it. A metal starts with at most four neighbours here, fewer than it has in many solids, and so may react far more easily than its film. Its levels include its uptake of water, which is taken to be fast, so they aren't like for like with a nonmetal's. It can take up only the case's own few waters, which it shares with any second metal, so it may still have too few. The etchant is met in hydrochloric acid and the SC-2 clean. Clusters and etchants are crossed systematically, so this needn't be a workable etch, and one step's rate isn't a film's etch rate.", "cluster_smiles": "[OH][In]([OH])(<-[OH2])[O:2][Ga:1]([OH])([OH])<-[OH2]", "etchant_smiles": "[ClH:3]", "numbered_atoms": "1 is the centre, 2 leaves it, and 3 or an atom like it attacks. Protons on N, O, S and halogens are free to move, so the names are of the starting forms.", "total_charge": 0, "method": {"search": "A learned potential (OrbMol-v2), with a correction for the solvent that we fitted to DFT, searched at random for the complexes, intermediates and saddles, with protons passing directly or by way of the other molecules. It kept only paths on which the named etchant breaks the named bond, though a water may bind the centre too, and which leave the cluster's other bonds whole. So an attack by another of the molecules, on another bond or on a capping group may be faster. It also left out structures with a further bridge to a metal, which can be much lower. Most of that search ran on a quicker network that we taught to copy the potential, which then refined the lowest. A second search tried more of the waters on each metal, and other ways of sharing them and their protons, at the minima and saddles of the likelier paths, and a third did so again at those that then seemed to decide the barrier. DFT converged those that seemed clearly lower, and ωB97M-V chose among them. B3LYP-D4 binds each of a metal's ligands about 10 kJ/mol more weakly than ωB97M-V. That, and its liking for H₃O⁺, were then allowed for in choosing those forms, the paths and the side wells. All structures are closed shells, so no path by way of radicals, or of the solid's own electrons and holes, was searched.", "structures_and_vibrations": "B3LYP-D4 in PySCF, in a C-PCM continuum of water with SMD's radii (but at least 2 Å for metals), then converged the lowest candidates, followed each saddle downhill to both its ends by relaxations in short steps, and gave the vibrations, by differences of its forces. Its basis is def2-SVP on H to F, and def2-TZVP on heavier atoms without the main groups' f functions, with diffuse functions on N, chalcogens and halogens. Every structure, vibration and energy here is from DFT or beyond. ", "energies": "Final energies are single points by PySCF, in the def2-TZVPD basis with density fitting, in SMD's continuum of water at 25 °C, with SMD18's radii for Br and I and at least 2 Å for each metal. Elements past Kr have def2's scalar-relativistic core potentials, and there is no other relativity, no spin–orbit coupling and no counterpoise correction. The second continuum is C-PCM, with 1.2 times the van der Waals radii (1.32 Å for H, and at least 2.4 Å for metals) and no surface tensions. The values in a vacuum are on the same structures. There most ions with two or more negative charges don't bind their last electrons, which only the basis holds in. CCSD(T) is a composite estimate of its basis limit in a vacuum, with ωB97M-V's solvation energy added: Hartree–Fock in quadruple zeta, MP2's correlation extrapolated from triple and quadruple zeta (both by PySCF), and Psi4's DLPNO-CCSD(T) less its local MP2 in triple zeta, with its normal cut-offs, but for a tight one on pairs and looser ones on triples. The bases are jun-cc-pV(n+d)Z for H, B to F and Al to Cl, cc-pwCVnZ for the d block, and aug-cc-pwCVnZ less its highest diffuse shell for the heavier p block, with core potentials from Cu on. The d block's outer cores and the heavier p block's d shells are correlated, and other cores are frozen. On 14 small reactions of ours, the local approximation was 0.014 eV (0.6% of their mean size) from canonical CCSD(T) on average, and at most 0.04 eV (3%), and bound every complex a little too weakly.", "charges_and_bond_orders": "Charges, Wiberg's bond orders (both in intrinsic atomic orbitals) and frontier levels are ωB97M-V's in SMD. Atoms are numbered by their lines in that point's own structure, and angles are in degrees.", "free_energies": "A free energy adds to each method's energy the zero-point and thermal terms of a rigid rotor and harmonic oscillator, with Grimme's free-rotor entropy for soft modes, at 1 mol/L. Each state is the lowest arrangement that was found for it, with no symmetry number or entropy of conformers, so values are for one bond. Changes of conformer and of hydrogen bonds, the moves of protons away from an intermediate's centre or within the reactants' and products' complexes, and a metal's uptake of water are all taken to be fast.", "barriers_and_rates": "The barrier is the largest rise in free energy along the path, from the separate reactants, their complex, or any intermediate that is reached before that rise's top. B3LYP-D4, with estimated thermal terms, judges which minima off the path are so reached. But where such a minimum seemed deep enough to raise the barrier, and its way in lay within about 30 kJ/mol of that top, ωB97M-V at 25 °C settles it for all methods. Every method's barrier is along the path that is lowest by ωB97M-V, which needn't be its own lowest. Rates are Eyring's, with no tunnelling or recrossing. The continuum is that of pure water at 25 °C at every temperature, which is a rough stand-in for a hot or concentrated bath, and its own entropy is counted in the energy. Bringing molecules together costs a gas's entropy here, so a barrier from the separate reactants probably grows too fast with temperature, by roughly 15 kJ/mol in 100 K, and these rates give no reliable activation energy."}, "known_errors": "These calculations missed their check against measurements, in every method. On 31 measured rates of molecules in water, ωB97M-V's barriers are 13 kJ/mol (17%) off on average, which is over a hundredfold in rate. It orders 49 of 53 clearly different pairs of molecules' rates rightly, but its differences are about as far off as the measured ones are large. Against 19 etch rates of Si, Ge and their compounds, each taken as one site's barrier, it's 27 kJ/mol (30%) off, and orders only 16 of 21 clear pairs rightly, so it doesn't predict selectivities. Its 22 activation energies are 30 kJ/mol (51%) too low on average. No molecule tested an oxidation, fluoride's attack on Si, or any bond of Si or Ge but Si–O, and nothing tested HfO₂, ZrO₂, a low-k film or any III–V compound but AlN. For metals, ωB97M-V's barriers are 15 kJ/mol (29%) too low on average for eight exchanges on dissolved Al and Ga. Against nine etch rates of metals' oxides they are 44 (54%) too low, and order only 8 of 14 clear pairs rightly. In our own tests, three new searches in place of the one, with an earlier and less thorough way of following them up, moved 102 barriers by 4 kJ/mol (6%) on average, 13 of them by over 10, and by at most 26. Converging and vibrating the structures again in a triple-zeta basis on every atom moved 21 smaller cases' barriers by 1.2 kJ/mol (1.4%) on average, and by at most 4. The forces leave out the grid's response. Adding it, on a finer grid, moved 34 structures' free energies by 0.3 kJ/mol on average (0.4% of a typical barrier), and by at most 3.", "separate_reactants": {"about": "The zero of every level is the cluster alone at 1 mol/L, and the etchant together with its waters at 1 mol/L, each in the continuum. That leaves out the coming together of Cl⁻ and H₃O⁺ from a dilute bath, whose free energy is +22 kJ/mol by ωB97M-V at 1 mol/L, from three waters round each. The cluster's form has OH(Ga) and OH(Ga)(In) in place of the named form's O(Ga)(In) and OH₂(Ga), since none was found that is clearly lower by ωB97M-V. Its metal has taken up no more water there, so the other levels include any that it then binds.", "cluster": {"centre": "Ga2", "centre's_charge": 1.39, "centre's_neighbours": [{"atoms": "Ga2–O5", "group": "OH(In), which leaves", "length_ang": 1.93, "bond_order": 0.48, "charge": -0.87, "hydrogen_bonds_accepted": 0}, {"atoms": "Ga2–O1", "group": "OH", "length_ang": 1.85, "bond_order": 0.65, "charge": -0.91, "hydrogen_bonds_accepted": 1, "angle_from_the_leaving_atom": 103}, {"atoms": "Ga2–O3", "group": "OH", "length_ang": 1.869, "bond_order": 0.61, "charge": -0.88, "hydrogen_bonds_accepted": 1, "angle_from_the_leaving_atom": 99}, {"atoms": "Ga2–O4", "group": "OH", "length_ang": 1.834, "bond_order": 0.71, "charge": -0.93, "hydrogen_bonds_accepted": 0, "angle_from_the_leaving_atom": 111}], "highest_filled_eV": -10.788, "lowest_empty_eV": -0.016}, "etchant_with_its_waters": {"molecules": "Cl⁻ + H₃O⁺ + 2 H₂O", "highest_filled_eV": -9.665}}, "mechanism": "binding first: the metal takes a new group, beside its waters or in place of one, and the bond breaks afterwards", "lowest_path_found": [{"point": "the reactants' complex", "molecules": "GaInH₁₃O₉⁺ + Cl⁻ + H₂O", "free_energy_at_25_C_kJ_per_mol": {"ωB97M-V": -95.2, "PBE0-D3(BJ)": -81.3, "r²SCAN-D4": -93.3, "LC-ωPBE-D3(BJ)": -87.6, "ωB97M-V in C-PCM": -115.8}, "energy_without_thermal_terms_by_ωB97M-V_kJ_per_mol": -163.6, "centre": "Ga6", "centre's_charge": 1.39, "centre's_neighbours": [{"atoms": "Ga6–O5", "group": "OH(In), which leaves", "length_ang": 1.894, "bond_order": 0.52, "charge": -0.86, "hydrogen_bonds_accepted": 0}, {"atoms": "Ga6–O7", "group": "OH", "length_ang": 1.87, "bond_order": 0.59, "charge": -0.85, "hydrogen_bonds_accepted": 2, "angle_from_the_leaving_atom": 100}, {"atoms": "Ga6–O8", "group": "OH", "length_ang": 1.868, "bond_order": 0.61, "charge": -0.89, "hydrogen_bonds_accepted": 1, "angle_from_the_leaving_atom": 100}, {"atoms": "Ga6–O9", "group": "OH", "length_ang": 1.831, "bond_order": 0.73, "charge": -0.92, "hydrogen_bonds_accepted": 0, "angle_from_the_leaving_atom": 115}]}, {"point": "saddle 1", "what": "Between the two ends of its descents, Ga6–Cl10 forms.", "unstable_mode_per_cm": "24i", "that_mode_mostly_changes": ["Ga6–Cl10"], "free_energy_at_25_C_kJ_per_mol": {"ωB97M-V": -72.6, "PBE0-D3(BJ)": -54.4, "r²SCAN-D4": -68.2, "LC-ωPBE-D3(BJ)": -63.3, "ωB97M-V in C-PCM": -91.4}, "energy_without_thermal_terms_by_ωB97M-V_kJ_per_mol": -138.8, "centre": "Ga6", "centre's_charge": 1.32, "centre's_neighbours": [{"atoms": "Ga6–O5", "group": "OH(In), which leaves", "length_ang": 1.912, "bond_order": 0.51, "charge": -0.85, "hydrogen_bonds_accepted": 0}, {"atoms": "Ga6–O7", "group": "OH", "length_ang": 1.879, "bond_order": 0.56, "charge": -0.86, "hydrogen_bonds_accepted": 2, "angle_from_the_leaving_atom": 101}, {"atoms": "Ga6–O8", "group": "OH", "length_ang": 1.835, "bond_order": 0.71, "charge": -0.93, "hydrogen_bonds_accepted": 0, "angle_from_the_leaving_atom": 107}, {"atoms": "Ga6–O9", "group": "OH", "length_ang": 1.865, "bond_order": 0.61, "charge": -0.89, "hydrogen_bonds_accepted": 1, "angle_from_the_leaving_atom": 98}, {"atoms": "Ga6–Cl10", "group": "Cl", "length_ang": 3.329, "bond_order": 0.13, "charge": -0.82, "hydrogen_bonds_accepted": 2, "angle_from_the_leaving_atom": 156}]}, {"point": "intermediate 1", "what": "an intermediate with the bond whole, and a new group other than water on the metal", "molecules": "GaInH₁₁O₈Cl + 2 H₂O", "free_energy_at_25_C_kJ_per_mol": {"ωB97M-V": -88.5, "PBE0-D3(BJ)": -75.0, "r²SCAN-D4": -86.8, "LC-ωPBE-D3(BJ)": -81.3, "ωB97M-V in C-PCM": -105.8}, "energy_without_thermal_terms_by_ωB97M-V_kJ_per_mol": -156.8, "centre": "Ga6", "centre's_charge": 1.23, "centre's_neighbours": [{"atoms": "Ga6–O5", "group": "OH(In), which leaves", "length_ang": 1.887, "bond_order": 0.54, "charge": -0.85, "hydrogen_bonds_accepted": 0}, {"atoms": "Ga6–O7", "group": "OH", "length_ang": 1.852, "bond_order": 0.64, "charge": -0.89, "hydrogen_bonds_accepted": 1, "angle_from_the_leaving_atom": 104}, {"atoms": "Ga6–O8", "group": "OH", "length_ang": 1.863, "bond_order": 0.59, "charge": -0.85, "hydrogen_bonds_accepted": 2, "angle_from_the_leaving_atom": 101}, {"atoms": "Ga6–Cl10", "group": "Cl", "length_ang": 2.206, "bond_order": 0.85, "charge": -0.41, "hydrogen_bonds_accepted": 0, "angle_from_the_leaving_atom": 112}]}, {"point": "saddle 2", "what": "Between the two ends of its descents, Ga6–O5 breaks.", "unstable_mode_per_cm": "73i", "that_mode_mostly_changes": ["O5–Ga6"], "free_energy_at_25_C_kJ_per_mol": {"ωB97M-V": -65.1, "PBE0-D3(BJ)": -48.7, "r²SCAN-D4": -63.8, "LC-ωPBE-D3(BJ)": -56.5, "ωB97M-V in C-PCM": -86.4}, "energy_without_thermal_terms_by_ωB97M-V_kJ_per_mol": -127.2, "centre": "Ga6", "centre's_charge": 1.19, "centre's_neighbours": [{"atoms": "Ga6–O5", "group": "OH(In), which leaves", "length_ang": 2.909, "bond_order": 0.09, "charge": -0.94, "hydrogen_bonds_accepted": 1}, {"atoms": "Ga6–O7", "group": "OH", "length_ang": 1.842, "bond_order": 0.69, "charge": -0.95, "hydrogen_bonds_accepted": 0, "angle_from_the_leaving_atom": 69}, {"atoms": "Ga6–O8", "group": "OH", "length_ang": 1.884, "bond_order": 0.55, "charge": -0.84, "hydrogen_bonds_accepted": 2, "angle_from_the_leaving_atom": 77}, {"atoms": "Ga6–O9", "group": "OH", "length_ang": 1.869, "bond_order": 0.6, "charge": -0.87, "hydrogen_bonds_accepted": 1, "angle_from_the_leaving_atom": 79}, {"atoms": "Ga6–Cl10", "group": "Cl", "length_ang": 2.262, "bond_order": 0.76, "charge": -0.48, "hydrogen_bonds_accepted": 0, "angle_from_the_leaving_atom": 173}]}, {"point": "the products' complex", "molecules": "InH₁₀O₆⁺ + GaH₃O₃Cl⁻ + H₂O", "free_energy_at_25_C_kJ_per_mol": {"ωB97M-V": -76.7, "PBE0-D3(BJ)": -66.8, "r²SCAN-D4": -77.8, "LC-ωPBE-D3(BJ)": -73.1, "ωB97M-V in C-PCM": -99.3}, "energy_without_thermal_terms_by_ωB97M-V_kJ_per_mol": -136.6, "centre": "Ga6", "centre's_charge": 1.23, "centre's_neighbours": [{"atoms": "Ga6–O5", "group": "OH₂(In), which leaves", "length_ang": 3.659, "bond_order": 0, "charge": -0.74, "hydrogen_bonds_accepted": 0}, {"atoms": "Ga6–O7", "group": "OH", "length_ang": 1.859, "bond_order": 0.61, "charge": -0.88, "hydrogen_bonds_accepted": 1}, {"atoms": "Ga6–O8", "group": "OH", "length_ang": 1.859, "bond_order": 0.61, "charge": -0.88, "hydrogen_bonds_accepted": 1}, {"atoms": "Ga6–Cl10", "group": "Cl", "length_ang": 2.226, "bond_order": 0.82, "charge": -0.44, "hydrogen_bonds_accepted": 0}, {"atoms": "Ga6–O11", "group": "OH", "length_ang": 1.859, "bond_order": 0.61, "charge": -0.88, "hydrogen_bonds_accepted": 1}]}], "barrier": {"at_25_C_kJ_per_mol": {"ωB97M-V": 30.1, "PBE0-D3(BJ)": 32.6, "r²SCAN-D4": 29.6, "LC-ωPBE-D3(BJ)": 31.1, "ωB97M-V in C-PCM": 29.5}, "range_over_the_methods_kJ_per_mol": 3.1, "that_range_as_percent_of_ωB97M-V's_barrier": 10, "by_ωB97M-V_it_runs": "from the reactants' complex to saddle 2", "its_parts_by_ωB97M-V_kJ_per_mol": {"energy_in_a_vacuum": 64.0, "the_continuum": -27.6, "zero_point_energy": -4.9, "thermal_enthalpy": 1.2, "minus_T_times_entropy": -2.6}, "the_same_rise_by_the_structures'_B3LYP-D4_kJ_per_mol": 34.4}, "rates": [{"celsius": 25, "barrier_by_ωB97M-V_kJ_per_mol": 30.1, "log10_of_the_rate_per_second_with_1_mol_per_L_of_etchant_with_its_parts_together": {"ωB97M-V": 7.5, "PBE0-D3(BJ)": 7.1, "r²SCAN-D4": 7.6, "LC-ωPBE-D3(BJ)": 7.3, "ωB97M-V in C-PCM": 7.6}}, {"celsius": 80, "barrier_by_ωB97M-V_kJ_per_mol": 29.7, "log10_of_the_rate_per_second_with_1_mol_per_L_of_etchant_with_its_parts_together": {"ωB97M-V": 8.5, "PBE0-D3(BJ)": 8.1, "r²SCAN-D4": 8.6, "LC-ωPBE-D3(BJ)": 8.3, "ωB97M-V in C-PCM": 8.6}}], "net_reaction": {"about": "That bond's reaction with the neutral reagent, between separate molecules in the continuum with no explicit water, each at 1 mol/L but for water, which is pure. The form of [OH][Ga]([OH])(<-[OH2])[O][In]([OH])([OH])<-[OH2] that is used has OH(Ga) and OH(Ga)(In) in place of the named form's O(Ga)(In) and OH₂(Ga), since none was found that is clearly lower by ωB97M-V. Against eight measured equilibria, ωB97M-V's net reactions are 28 kJ/mol (109%) too favourable for the four in which HF replaces a borate's OH, and 6 (47%) off on average for the rest.", "smiles": "Cl + [OH][Ga]([OH])(<-[OH2])[O][In]([OH])([OH])<-[OH2] >> [OH][Ga]([OH])(<-[OH2])[Cl] + [OH][In]([OH])([OH])<-[OH2]", "free_energy_at_25_C_kJ_per_mol": {"ωB97M-V": -31.3, "PBE0-D3(BJ)": -31.3, "r²SCAN-D4": -25.4, "LC-ωPBE-D3(BJ)": -29.2, "CCSD(T)": -32.7, "ωB97M-V in C-PCM": -20.1}, "energy_without_thermal_terms_by_ωB97M-V_kJ_per_mol": -9.0}, "starts_in_the_search": 11955, "doubts": ["Some of these results are doubtful; see the notes after them."], "series": ["Ga(OH)₂(H₂O) bound to a metal through O, in which what changes is the group that leaves", "Ga(OH)₂(H₂O)–OIn(OH)₂(H₂O) with each etchant"], "structures_ang": {"the separate cluster": ["O -1.987 -0.583 0.917", "Ga -0.627 -1.515 0.079", "O 0.881 -1.516 1.182", "O -0.945 -3.170 -0.645", "O -0.030 -0.272 -1.271", "In 0.489 1.699 -0.593", "O 1.682 2.751 -1.837", "O -1.184 2.180 0.454", "O 1.909 0.827 0.859", "H -1.589 1.315 0.685", "H 0.701 -1.820 2.084", "H -1.794 -3.199 -1.111", "H 0.607 -0.650 -1.900", "H 1.179 3.491 -2.214", "H -2.852 -0.763 0.518", "H 1.988 1.332 1.686", "H 1.570 -0.108 1.108"], "the reactants' complex": ["O 0.334 -0.238 3.477", "In 0.163 0.192 1.473", "O -2.074 0.312 1.204", "O -0.064 -1.968 0.849", "O 0.253 0.847 -0.592", "Ga 0.907 -0.236 -2.002", "O -0.171 -1.747 -1.772", "O 2.612 -0.636 -1.352", "O 0.735 0.485 -3.676", "Cl -1.987 3.095 -0.254", "O 0.153 2.446 1.850", "O -2.691 -1.233 -0.882", "O 2.384 0.025 1.178", "H -0.545 -0.219 3.886", "H -2.270 1.216 0.854", "H 3.315 -0.164 -1.824", "H 0.669 -2.518 1.166", "H -0.075 -2.054 -0.153", "H -0.458 1.490 -0.796", "H 1.400 1.171 -3.842", "H 2.801 -0.632 1.759", "H 0.013 -2.479 -2.379", "H -0.120 2.670 2.756", "H -0.518 2.867 1.249", "H -1.821 -1.425 -1.318", "H -2.341 -0.296 0.449", "H -3.194 -0.717 -1.530", "H 2.590 -0.252 0.225"], "saddle 1": ["O -0.222 -0.454 -2.524", "In 0.653 1.035 -1.088", "O -1.403 1.344 -0.233", "O 1.401 2.100 0.746", "O 1.001 -0.743 0.108", "Ga -0.444 -1.846 0.700", "O -1.538 -0.566 1.533", "O 0.286 -3.132 1.787", "O -1.079 -2.354 -0.978", "Cl -3.608 -2.851 0.947", "O 0.496 2.700 -2.286", "O 0.067 1.189 2.841", "O 2.761 0.605 -1.868", "H -0.657 -1.220 -2.012", "H -2.098 1.249 -0.904", "H -0.401 -3.624 2.262", "H 1.270 3.061 0.702", "H 0.914 1.782 1.570", "H 1.665 -0.582 0.796", "H -0.911 -0.066 -3.088", "H 3.322 1.395 -1.954", "H -2.416 -0.985 1.645", "H -2.022 -2.575 -0.859", "H 1.215 2.703 -2.936", "H 0.637 0.702 3.455", "H -1.586 0.633 0.467", "H -0.568 0.517 2.484", "H 3.264 -0.017 -1.314"], "intermediate 1": ["O 3.104 -0.617 0.122", "In 1.090 -0.345 0.605", "O 1.115 -0.379 2.718", "O 0.529 -2.534 0.318", "O 0.668 -0.118 -1.570", "Ga -0.812 0.831 -2.254", "O -0.685 2.495 -1.451", "O -2.216 -0.120 -1.483", "O 0.983 1.922 0.572", "Cl -0.837 0.842 -4.460", "O -1.578 -2.754 -1.293", "O -1.184 -0.251 0.968", "O 0.079 2.030 3.140", "H 3.601 -0.824 0.928", "H 2.029 -0.462 3.027", "H -0.245 -2.649 -0.313", "H 1.262 -3.044 -0.062", "H -1.878 -1.821 -1.440", "H -3.104 0.210 -1.685", "H 0.609 2.191 1.449", "H 0.356 2.245 -0.137", "H 0.592 2.549 3.777", "H -0.340 3.182 -2.039", "H -1.338 -3.085 -2.172", "H 0.817 -0.966 -2.018", "H -1.711 -0.176 0.124", "H -1.404 0.532 1.496", "H 0.497 1.116 3.134"], "saddle 2": ["O -0.207 -2.334 2.568", "In 0.311 -1.198 0.923", "O -1.572 0.081 1.057", "O 2.175 -2.593 0.899", "O 1.137 -0.219 -0.708", "Ga 0.283 2.552 -0.948", "O 1.539 2.144 -2.232", "O -1.338 1.596 -1.047", "O 0.980 2.556 0.787", "Cl -0.325 4.687 -1.386", "O 1.418 0.381 2.109", "O -1.703 -0.739 -2.377", "O -0.884 -2.493 -0.552", "H -1.084 -2.061 2.875", "H -1.554 0.728 0.280", "H -2.089 2.187 -1.211", "H 2.596 -2.655 0.025", "H 1.997 -3.509 1.171", "H 0.734 -0.575 -1.513", "H 0.592 3.257 1.332", "H -1.659 -2.911 -0.143", "H 1.832 1.243 -2.007", "H 1.248 1.269 1.639", "H 1.091 0.479 3.016", "H -1.166 -0.751 -3.184", "H -1.584 0.626 1.860", "H -1.531 0.146 -1.958", "H -1.237 -1.893 -1.276"], "the products' complex": ["O 2.346 -0.041 -1.606", "In 0.796 0.845 -0.469", "O 1.528 2.741 0.014", "O -1.150 1.482 0.448", "O 1.472 -0.011 1.496", "Ga -1.722 -1.534 2.428", "O -1.998 0.298 2.589", "O 0.092 -1.840 2.699", "O -0.278 -1.068 -0.927", "Cl -2.974 -2.686 3.863", "O -2.099 -1.992 0.666", "O -0.281 1.555 -2.386", "O 1.434 0.359 -4.045", "H 3.177 0.433 -1.451", "H 2.435 2.825 -0.314", "H -1.892 1.398 -0.173", "H -1.454 1.031 1.307", "H -1.661 0.666 3.420", "H 0.364 -2.747 2.493", "H -1.010 -1.404 -0.308", "H 0.340 -1.807 -1.044", "H 1.122 -0.481 -4.413", "H 0.245 1.180 -3.148", "H -3.007 -1.780 0.400", "H 1.598 0.679 2.167", "H 0.936 -0.749 1.946", "H 1.880 0.125 -3.171", "H -0.238 2.521 -2.481"]}, "notes_on_the_results": {"doubts": ["For saddle 1: the surface is so flat that the vibrations don't confirm it as a saddle."]}, "run_times": ["search by a learned potential (OrbMol-v2) plus a model of solvation (28 atoms): 711 s on 32 vCPUs (AMD EPYC).", "convergence of saddles, with the descents to their ends, by B3LYP-D4 in C-PCM water, in PySCF, 3 runs (28 atoms): 859 to 993 s each on 16 vCPUs (AMD EPYC, Intel Xeon).", "relaxation of the lowest candidates by B3LYP-D4 in C-PCM water, in PySCF, 5 runs (28 atoms): 395 to 651 s each on 16 vCPUs (AMD EPYC, Intel Xeon).", "search by a learned potential (OrbMol-v2) plus a model of solvation, 8 runs (11 to 28 atoms): 79 to 1,582 s each on 16 vCPUs (AMD EPYC, Intel Xeon).", "vibrations by B3LYP-D4 in C-PCM water, in PySCF, 6 runs (28 atoms): 723 to 1,082 s each on 32 vCPUs (AMD EPYC, Intel Xeon).", "def2-TZVPD single points in PySCF, in four functionals in SMD water, and in ωB97M-V also in C-PCM and a vacuum, 7 runs (28 atoms): 672 to 1,087 s each on 8 vCPUs (AMD EPYC, Intel Xeon).", "relaxation of the lowest candidates by B3LYP-D4 in C-PCM water, in PySCF, 6 runs (17 atoms): 57 to 318 s each on 8 vCPUs (AMD EPYC, Intel Xeon).", "vibrations by B3LYP-D4 in C-PCM water, in PySCF, 3 runs (17 atoms): 321 to 349 s each on 16 vCPUs (AMD EPYC, Intel Xeon).", "def2-TZVPD single points in PySCF, in four functionals in SMD water, and in ωB97M-V also in C-PCM and a vacuum, 7 runs (2 to 17 atoms): 9 to 508 s each on 4 vCPUs (AMD EPYC).", "relaxation of the lowest candidates by B3LYP-D4 in C-PCM water, in PySCF, 4 runs (2 to 11 atoms): 16 to 324 s each on 4 vCPUs (AMD EPYC, Intel Xeon).", "vibrations by B3LYP-D4 in C-PCM water, in PySCF, 4 runs (2 to 11 atoms): 7 to 196 s each on 4 vCPUs (AMD EPYC).", "search by a learned potential (OrbMol-v2) plus a model of solvation, 3 runs (2 to 10 atoms): 9 to 285 s each on 4 vCPUs (AMD EPYC)."]}